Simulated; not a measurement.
{"subject": "Diffusion of one Cu adatom on Pt(111) with a quarter monolayer of S", "series": ["Adatoms on Pt(111) with a quarter monolayer of S, in which the adatom changes", "Cu adatoms on Pt(111), with a quarter monolayer of an adsorbate, in which the adsorbate changes"], "substrate": "The cell has Pt₆₄S₄ and one adatom, in 11.10 × 11.10 Å at 60°, and is 23.9 Å high. It was cut from the fcc crystal (a = 3.926 Å in r²SCAN+rVV10), with close-packed rows along x, and its lowest 32 atoms are held. The added element's arrangement is a chosen model, p(2×2) and begun in the fcc hollows, and wasn't compared with others, such as mixed, clustered or misfitted ones. The clean slab was relaxed in each semilocal method, also from one random shake, which found nothing lower by over 0.02 eV. No other reconstruction was tried, whatever the real face does.", "method": {"r²SCAN+rVV10": "Plane-wave PAW in the DFT code, with a cutoff of 570 eV (the middle of a smooth one), 3 × 3 k-points centred on Γ, Gaussian smearing of 0.15 eV extrapolated to zero, and a dipole correction. Sites and saddles were run without spin, unless a test of each found a lower magnetic state. Each site and saddle is converged to 0.03 eV/Å on DFT's own forces, and each saddle's DFT curvature along its path is negative or nearly zero, unless a doubt says otherwise. Forces had an SCF tolerance of 1e-6 eV an atom, which is looser than the default. Each energy had the default, and the program's search for lower electronic states.", "PBEsol": "Converged in the same way at its own lattice constant (-0.2%), with a cutoff of 420 eV. Its points began at r²SCAN+rVV10's, and it had no search of its own for other sites or paths.", "RPBE": "Converged in the same way at its own lattice constant (+1.7%), with a cutoff of 420 eV. Its points began at r²SCAN+rVV10's, and it had no search of its own for other sites or paths.", "search": "The learned potential PET-MAD-S v1.6.0 and then PET-OMAD-S v1.0.0, corrected to this case's 13 r²SCAN+rVV10 points, proposed the structures. From 11 unlike places it found 3 sites and traced 7 paths between sites. Exchange with the surface's atoms isn't covered. Every energy here is DFT's, but which sites a saddle joins, and the stability of each point in other directions, rest on that corrected potential.", "left_out": "The energies have no zero-point or thermal part, and no spin–orbit coupling. The cell is neutral, and the surface has no defects but those named."}, "known_errors": ["No measurement on a strained, capped, alloyed or partly covered metal was compared. Against 87 measured barriers on flat faces, mostly of metals, r²SCAN+rVV10's median error is 26% (0.08 eV), more often too high than too low, which misses our mark of 20%. Between cases that share an adatom or a substrate and differ by over 0.1 eV, it has the right order in 169 of 186 pairs, with a mean error of 47% of the mean difference. The measurements have errors too, and those of different laboratories sometimes differ severalfold. On the 67 that all three have, the median errors are 25% in r²SCAN+rVV10, 26% in PBEsol and 19% in RPBE.", "Against 26 measured adsorption energies of metal atoms, nearly all on metals, r²SCAN+rVV10's median error is 26% (0.53 eV; always guessing the measured median gives 15%), and it binds too strongly in 21. That misses our mark of 10%.", "A harder search from other starts, begun on another potential, was made for 24 random cases of this sort. It changed none of 31 barriers by over 0.03 eV, and 2 more had a value in only one of the searches. Rearranged structures are only met by chance, and it met one over 0.1 eV below the usual search's lowest in 1 of those cases. In one its lowest site was 1.6 eV (20%) higher.", "In 15 random cases on flat metals, two more layers with a finer k-mesh and more vacuum changed barriers by a mean of 0.01 eV (2% of their mean size) and at most 0.03 eV, and adsorption energies by a mean of 0.04 eV (1% or less of their mean size) and at most 0.14 eV. In 1 case the larger cell gave no barrier. In one more the two cells' lowest sites were unlike structures, 2.8 eV apart.", "In 11 random cases on flat metals, a wider cell changed barriers by a mean of 0.01 eV (3% of their mean size) and at most 0.07 eV, and adsorption energies by a mean of 0.04 eV (1% of their mean size) and at most 0.11 eV. In one more the two cells' lowest sites were unlike structures, 1.1 eV apart."], "meanings": "An adsorption energy is from the clean slab and the free atom, and is negative where the atom binds. A barrier for hopping is the highest saddle on the lowest route that was found from the adatom's lowest site to a copy of it, less that site's energy. A structure counts as rearranged, and not as a site, if an atom of the slab has left its place, or if the adatom lies over 2 Å below where it would touch the slab from above (by covalent radii). The capping S isn't counted in that height, so a site may lie between the caps or under them. At a site the S may have moved to the next hollow, but not off the slab.", "doubts": ["Some of these results are doubtful; see the notes after them."], "energies_eV": {"barrier for hopping, in the easiest direction": {"r²SCAN+rVV10": 0.31, "PBEsol": 0.326, "RPBE": 0.24}, "adsorption energy": {"r²SCAN+rVV10": -3.168, "PBEsol": -3.077, "RPBE": -2.178}}, "agreement_between_methods": ["The barrier for hopping spans 0.086 eV among these 3 methods, or 29% of their mean size.", "The adsorption energy spans 0.990 eV among these 3 methods, or 35% of their mean size.", "They agree on the sign of each energy that more than one of them gives."], "rates_per_second": {"about": "At 25, 100, 250 and 400 °C, for crossing one copy of that saddle from the site that its barrier counts from, by transition-state theory with no tunnelling or recrossing. Every method takes r²SCAN+rVV10's prefactors, which treat the adatom alone, on a held slab, as a quantum harmonic oscillator. The prefactors haven't been checked against measurements, and an error of 0.1 eV in a barrier changes a rate 49-fold at 25 °C and 5.6-fold at 400 °C.", "hopping, in the easiest direction": {"prefactor": "2.7e12, 2.7e12, 2.7e12, 2.7e12 (from vibrations of 2.7, 3.8 and 5.8 THz at the site, and 3.8 and 6.1 THz across the saddle)", "r²SCAN+rVV10": "1.5e7, 1.7e8, 2.7e9, 1.3e10", "PBEsol": "8.2e6, 1.1e8, 1.9e9, 9.6e9", "RPBE": "2.3e8, 1.5e9, 1.3e10, 4.2e10", "fastest_over_slowest": "28, 15, 6.7, 4.4"}}, "routes_in_r²SCAN+rVV10": {"barrier for hopping, in the easiest direction": "Routes of this height span the whole plane. On the corrected potential one of them has 5 moves, of 1.8, 1.8, 0.9, 0.8 and 0.9 Å, and advances by (5.6, 0.0) Å."}, "sites_and_saddles_in_r²SCAN+rVV10": {"lowest site": {"place": "0.4 Å from a bridge", "nearest_neighbours_A": "1 S at 2.40, 1 Pt at 2.48, 1 Pt at 2.49, 1 Pt at 2.60", "height_over_the_clean_slab's_outermost_atom_A": 0.3, "most_displaced_atom_of_the_slab": "Pt, by 0.17 Å", "adatom's_Bader_charge_e": 0.46, "adatom's_Hirshfeld_moment_muB": 0.0, "change_in_the_work_function_eV": -0.36, "atoms_around_the_adatom_A": "Cu 0.00 0.00 0.00; S 1.32 -1.98 -0.25; Pt 1.49 -0.41 -1.94; Pt -1.42 -0.44 -1.99; Pt 0.07 1.94 -1.73; S -1.42 2.81 -0.27; Pt -0.06 -2.86 -1.83; Pt 2.75 1.96 -1.83; Pt -2.82 1.96 -1.81"}, "saddle of the hop": {"energy_over_the_lowest_site_eV": 0.31, "place": "a bridge", "nearest_neighbours_A": "1 Pt at 2.43, 1 Pt at 2.44, 1 Pt at 2.92", "height_over_the_clean_slab's_outermost_atom_A": 0.39, "most_displaced_atom_of_the_slab": "Pt, by 0.12 Å", "adatom's_Bader_charge_e": 0.44, "adatom's_Hirshfeld_moment_muB": 0.0, "change_in_the_work_function_eV": -0.47, "adatom's_rough_share_of_the_motion_along_the_path": 0.93, "atoms_around_the_adatom_A": "Cu 0.00 0.00 0.00; Pt 0.69 -1.23 -1.98; Pt -0.73 1.23 -1.97; Pt 1.97 1.15 -1.82; S 0.66 -2.86 -0.37; S -2.16 2.02 -0.37; Pt -2.10 -1.20 -2.03; S 3.45 2.01 -0.36; Pt 3.45 -1.21 -2.06"}}, "clean_surface": {"work_function_eV": {"r²SCAN+rVV10": 5.18, "PBEsol": 5.07, "RPBE": 4.98}}, "free_atom": {"moment_muB": {"r²SCAN+rVV10": 1.0, "PBEsol": 1.0, "RPBE": 1.0}}, "notes_on_the_results": {"doubts": ["For the lowest site, saddle of the hop and clean slab, the program warned in r²SCAN+rVV10 that it couldn't rule out a lower magnetic state."]}, "run_times": ["r²SCAN+rVV10 relaxation of a bulk metal in the DFT code (1 atoms): 10 s on 8 vCPUs (AMD EPYC).", "r²SCAN+rVV10 relaxation of a clean slab (68 atoms): 1,325 s on 16 vCPUs (AMD EPYC).", "search for sites and paths on the learned potential PET-MAD-S v1.6.0 (69 atoms): 254 s on 8 vCPUs (AMD EPYC).", "r²SCAN+rVV10 single points that steer the search in the DFT code, 3 runs (69 atoms): 19 to 26 s each on one H100.", "search for sites and paths on the learned potential PET-OMAD-S v1.0.0, corrected to the DFT points so far, 2 runs (69 atoms): 121 to 309 s each on 8 vCPUs (AMD EPYC).", "r²SCAN+rVV10 points that settle a minimum, and its search for lower states, in the DFT code (69 atoms): 109 s on one H100.", "r²SCAN+rVV10 points that settle a saddle, and its search for lower states, in the DFT code, 2 runs (69 atoms): 82 to 93 s each on one H100.", "r²SCAN+rVV10 single point of a clean slab, with the search for lower states, in the DFT code (68 atoms): 2,494 s on 16 vCPUs (AMD EPYC 9755).", "r²SCAN+rVV10 states of a free atom in the DFT code (1 atoms): 40 s on 8 vCPUs (AMD EPYC).", "r²SCAN+rVV10 single points for the adatom's vibrations in the DFT code, 2 runs (69 atoms): 27 s each on one H100.", "PBEsol relaxation of a bulk metal in the DFT code (1 atoms): 7 s on 8 vCPUs (AMD EPYC).", "PBEsol relaxation of a clean slab, 2 runs (68 atoms): 37 to 394 s each on 16 vCPUs (AMD EPYC 9755, Intel Xeon).", "PBEsol single point of a clean slab, with the search for lower states, in the DFT code (68 atoms): 410 s on 16 vCPUs (Intel Xeon 6975P-C).", "PBEsol states of a free atom in the DFT code (1 atoms): 11 s on 8 vCPUs (AMD EPYC).", "PBEsol points that settle a minimum, and its search for lower states, in the DFT code (69 atoms): 28 s on one H100.", "PBEsol points that settle a saddle, and its search for lower states, in the DFT code, 2 runs (69 atoms): 31 s each on one H100.", "RPBE relaxation of a bulk metal in the DFT code (1 atoms): 8 s on 8 vCPUs (AMD EPYC).", "RPBE relaxation of a clean slab, 2 runs (68 atoms): 51 to 275 s each on 16 vCPUs (AMD EPYC, AMD EPYC 9755).", "RPBE single point of a clean slab, with the search for lower states, in the DFT code (68 atoms): 532 s on 16 vCPUs (AMD EPYC 9755).", "RPBE states of a free atom in the DFT code (1 atoms): 11 s on 8 vCPUs (AMD EPYC).", "RPBE points that settle a minimum, and its search for lower states, in the DFT code (69 atoms): 29 s on one H100.", "RPBE points that settle a saddle, and its search for lower states, in the DFT code, 2 runs (69 atoms): 30 to 42 s each on one H100."]}